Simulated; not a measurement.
{"formula": "CaCu2Al3", "space_group": "P6/mmm", "property": "plasma frequency and Fermi velocity", "method": {"name": "r²SCAN", "program": "The DFT code and BoltzTraP2 26.3.1", "known_error": "In our tests on 28 metals, its plasma frequencies missed the measured ones by 13% in the median and were mostly too high, most of all in the magnets Fe and FeSn, at 1.7 and 2.6 times the measured."}, "notes": ["BoltzTraP2 interpolated the bands from 171 irreducible k-points. The sums over the Fermi surface are at 300 K, without spin–orbit coupling. The plasma frequency is Drude's, unscreened. All electrons are taken to have one mean free path λ, which isn't calculated. Correlations that make electrons heavier are left out."], "structure": {"cell": {"a": 5.384, "c": 4.047}, "sites": [["Ca", "1a", 0, 0, 0], ["Cu", "2c", "1/3", "2/3", 0], ["Al", "3g", 0.5, 0, 0.5]], "relaxed_in": "r²SCAN", "starting_structure": "a calculated one from the Alexandria database"}, "values": {"plasma_frequency_eV": 5.51, "rms_fermi_velocity_1e5_m_per_s": 8.9, "resistivity_times_mean_free_path_1e-16_ohm_m2": 15.0, "lowest_plasma_frequency_eV": 5.36, "highest_plasma_frequency_eV": 5.58, "resistivity_times_mean_free_path_along_best_axis_1e-16_ohm_m2": 14.7, "resistivity_times_mean_free_path_along_worst_axis_1e-16_ohm_m2": 15.8}, "ground_state": {"method": "r²SCAN", "program": "dft", "energy_above_hull_meV_per_atom": 0, "magnetic_order": "none"}, "notes_on_the_results": {"notes": ["The plasma frequency is 5.58 eV in the ab plane and 5.36 along c, with a root mean square of 5.51. On their own k-mesh, these sums have 0.25 states per eV and atom at the Fermi level.", "The resistivity times λ is 14.7 × 10⁻¹⁶ Ω m² in the ab plane and 15.8 along c, with a harmonic mean of 15.0."]}, "run_times": {"this_property": ["r²SCAN single point with band energies, 3 runs (6 atoms, 640 k-points): from 11 s (bands at 84 k-points) to 19 s (bands at 320 k-points) on 4 vCPUs (AMD EPYC), summing to 44 s.", "BoltzTraP2, band interpolation and Boltzmann transport, 2 runs (6 atoms, 5 bands): 9 s (84 irreducible k-points) and 9 s (171 irreducible k-points) on 4 vCPUs (AMD EPYC).", "Together these used 4.1 vCPU-minutes."]}}